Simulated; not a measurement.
{"formula": "LaYO3", "space_group": "Ibca", "property": "a calculation that gave no result", "of": {"calculation": "a search for hops in a learned potential", "settings": {"ion": "O", "by": "interstitial"}}, "method": {"name": "a search for hops in a learned potential, for the crystal as relaxed in r²SCAN", "program": "UPET 0.3.1, and the DFT code"}, "notes": ["The remaining notes are on the crystal's structure and ground state.", "The gap in r²SCAN is typically 20 to 30% too narrow, by our tests."], "caution": "The crystal's structure or ground state is in some doubt; see the notes after the results.", "structure": {"cell": {"a": 10.971, "b": 10.992, "c": 11.023}, "sites": [["La", "8a", 0, 0, 0], ["La", "8d", 0.25, 0.2236, 0], ["Y", "8c", 0.2182, 0, 0.25], ["Y", "8e", 0, 0.25, 0.2779], ["O", "16f", 0.098, 0.142, 0.1342], ["O", "16f", 0.1308, 0.1037, 0.8497], ["O", "16f", 0.1404, 0.1262, 0.3907]], "relaxed_in": "r²SCAN", "starting_structure": "an ordered model of a disordered alloy, made by putting other elements into a structure from the Materials Project or the Crystallography Open Database and relaxing it with the learned potential PET-OMat"}, "ground_state": {"method": "r²SCAN", "program": "dft", "energy_above_hull_meV_per_atom": 32, "magnetic_order": "none"}, "notes_on_the_results": {"notes": ["No barrier is given for interstitial O, since the search in the learned potential failed to reach the saddle of a hop that may decide the barrier, and a second search, in PET-OMat, gave no sound path either. So DFT had no sound path to calculate. The search ran in the learned potential PET-MAD, in a supercell of 80 atoms that repeats every 11.0 Å, with the crystal's lattice held. The interstitial and its saddles were then relaxed again in a cell of 320 atoms (19.0 Å), whose energies are given. The potential has no notion of charge. The interstitial can rest in several forms. Form A is at (0.36, 0.13, 0.36), with 2 Y at 2.24 Å and 2 La at 2.35 Å. Form B, which is 1.11 eV higher, is a pair of O atoms 2.75 Å apart that share one O3 site. Form C, which is 1.28 eV higher, is at (0.26, 0.02, 0.47), with 1 Y at 2.33 Å and 4 La at 2.38 to 2.78 Å. Form D, which is 1.30 eV higher, is at (0.00, 0.25, 0.48), with 1 Y at 2.20 Å and 4 La at 2.53 to 2.61 Å. Energies are counted from the interstitial's lowest form. The interstitial's lowest hops are one from form A to form A, in which 2 atoms move together, by 2.59 and 2.51 Å, with its saddle at 1.13 eV; one from form A to form B, in which 2 atoms move together, by 1.58 and 1.56 Å, at 1.14 eV; one from form B to form D, of 1.46 Å, at 1.30 eV; one from form A to form C, of 2.64 Å, at 1.31 eV; one from form A to form C, in which 2 atoms move together, by 2.36 and 2.20 Å, at 1.31 eV. Of 72 candidate hops, 18 were followed to a saddle. As the potential relaxes them, without DFT, the hops that it followed to a saddle cross the crystal along a at 1.30 eV, which is at best an upper limit. That figure doesn't count as a value. Halfway along, and roughly relaxed by the potential in the smaller cell, one hop whose saddle wasn't reached lies at 1.27 eV. The search broke down there, so that is no result. Its band had its highest image at 40.12 eV when given up, which is no result either. The search was then repeated with PET-OMat as the potential. As the potential relaxes them, without DFT, the hops that it followed to a saddle cross the crystal along a at 0.91 eV, which fails a check and may be far off. That figure doesn't count as a value. Every barrier, place, length and energy here, but the perfect crystal's, comes from structures that the learned potential relaxed and DFT didn't. Fixed settings of the search for hops, unless a run says otherwise: BFGS relaxes the defect's forms to 0.015 eV/Å or for 150 steps, whichever comes first. Each hop is first relaxed halfway along, in up to 5 of the roomiest ways past the atoms in between. Only hops that may bear on a barrier, and a few more, get a band, by one of those ways. Another way gets one only if its middle lies below that band's top, so a lower way can be missed. A band starts with 5 to 9 images between its ends, and has springs of 1 eV/Å² and the improved tangent. FIRE moves it to 0.3 eV/Å or for 25 steps, and then, with its top image climbing and looser limits for the others, to 0.04 eV/Å or for 80 steps. A band that passes a resting place is split there. A top image that hasn't settled is then moved on its own, by BFGS. A hop is given up if its ends relax to other places, if over 0.12 eV/Å is left on its top image, or if an atom jumps over 2.2 Å between images. In a larger cell BFGS relaxes each form and saddle to 0.01 eV/Å or for 110 steps, with a saddle kept from moving along its band. Any band still running 120 minutes into the search is stopped, and so is any relaxation at 180 minutes. Within one search, any second potential only recalculates the energies, with no atom moved, and its figures aren't given here.", "The remaining notes are on the crystal's structure and ground state.", "Another structure of this formula, one from the Materials Project in space group Pnma, lies 16 meV per atom below the crystal."]}, "run_times": {"this_calculation": ["The learned potential PET-MAD, relaxations and nudged elastic bands for an interstitial's hops, then single points of the smaller cell in PET-OMat (81 atoms, at least 18 paths, minima and saddles relaxed again with 321 atoms): 1.7 h on 16 vCPUs (AMD EPYC).", "The learned potential PET-OMat, relaxations and nudged elastic bands for an interstitial's hops, then single points of the smaller cell in PET-MAD (81 atoms, at least 23 paths, minima and saddles relaxed again with 321 atoms): 42 min on 16 vCPUs (AMD EPYC).", "Together these used 39 vCPU-hours."]}}